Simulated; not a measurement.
{"material": "amorphous Sr₀.₈Ca₀.₂O₁ on 4H-SiC", "family": "amorphous insulators on GaN and silicon carbide", "design": {"channel": "4H-SiC", "host": "Sr", "guest": "Ca", "share": 0.2, "nitrogen": 0}, "what": "one periodic stack of amorphous Sr₀.₈Ca₀.₂O₁ and 4H-SiC(0001), with two interfaces", "formula": "Ca10Sr40C120H24O62Si120", "method": "Quenched from the melt with the learned potential PET-MAD, and partly relaxed in r²SCAN with the channel's inner planes held. The barriers use this stack's line-up, HSE06 edges for the channel, and dielectric-dependent PBE0 edges for the vibrating glass. The channel is two mirrored halves, whose backs are capped with hydrogen and face each other across a gap.", "check_against_measurements": {"summary": "Barriers for holes were compared with 18 photoemission values from three groups, mostly of simple oxides on GaN. A change of insulator within one group's values was 0.63 eV off, against 1.03 eV for predicting no change, but among the metal oxides alone it was hardly better than predicting no change. Barriers for electrons failed the same check (1.6 eV off, no better than no change), and oxynitrides, the interface's own dipole and the other properties are unchecked.", "properties": {"barrier for holes": {"bar": "missed, with an error in a change of 0.63 eV, where 0.5 was allowed and predicting no change gives 1.03", "least_change_taken_as_resolved": "0.65 eV"}}, "failed": {"barrier for electrons": "an error in a change of 1.63 eV, against a bar of 0.50 and 1.60 for predicting no change"}}, "known_limit": "Against 12 measured cases on GaN and SiC, ten of this method's conduction edges were within about 0.8 eV, as often high as low. MgO's was about 3 eV too low, and that of an oxide of Al and Ti 1.5 eV too high. So a change in the barrier for electrons between insulators was no better than predicting none.", "caveats": ["By our own rule, a cell is partly crystallised if its cations' strongest Bragg peak is over half a perfect crystal's. Glassy ones have 0.15 to 0.4 of it, and some lie between.", "The hybrid's gaps of these glasses can miss those of real films by about 2 eV either way. Silica's is 9.9 eV against a measured 8.9 (Afanas'ev and Stesmans, 2000), and MgO's barriers on GaN are 2.3 eV for holes and 0.1 for electrons, against a measured 1.2 and 2.8 (Supardan and colleagues, 2019)."], "quench_ps": 13.8, "partly_crystallised": false, "strongest_bragg_peak_of_the_cations": 0.294, "barriers_ev": {"electrons": -0.668, "holes": 1.782}, "r2scan_gap_at_one_k_point_ev": 0.274, "largest_force_left_ev_angstrom": 0.462, "structure_from_learned_potential": {"lattice_angstrom": [[9.228, 5.328, 0.0], [-9.228, 5.328, 0.0], [0.0, 0.0, 56.282]], "sites_fractional": [["Si", 0.0017, 0.5048, 0.4871], ["Si", 0.1664, 0.831, 0.4872], ["Si", 0.0016, 0.0009, 0.4881], ["Si", 0.1653, 0.3312, 0.489], ["Si", 0.3316, 0.6634, 0.4887], ["Si", 0.3378, 0.1702, 0.4886], ["Si", 0.5074, 0.5033, 0.4886], ["Si", 0.6698, 0.8375, 0.4887], ["Si", 0.4975, 0.9948, 0.489], ["Si", 0.6661, 0.3339, 0.487], ["Si", 0.8354, 0.6716, 0.4772], ["Si", 0.8311, 0.1685, 0.4882], ["C", 0.168, 0.6667, 0.4756], ["C", 0.3335, 0.0001, 0.4768], ["C", 0.1684, 0.1668, 0.4767], ["C", 0.3357, 0.4984, 0.4773], ["C", 0.5003, 0.8309, 0.4767], ["C", 0.502, 0.3359, 0.476], ["C", 0.6675, 0.6709, 0.4754], ["C", 0.8352, 0.0026, 0.4765], ["C", 0.664, 0.1656, 0.4764], ["C", 0.8338, 0.5017, 0.4751], ["C", 0.0038, 0.8372, 0.4748], ["C", 0.9999, 0.3356, 0.4766], ["Si", 0.1679, 0.6666, 0.4424], ["Si", 0.334, 0.0003, 0.443], ["Si", 0.1671, 0.1672, 0.443], ["Si", 0.3333, 0.4991, 0.4432], ["Si", 0.4999, 0.8332, 0.443], ["Si", 0.4992, 0.333, 0.4426], ["Si", 0.6649, 0.6673, 0.4415], ["Si", 0.8335, 0.0011, 0.4429], ["Si", 0.6654, 0.1656, 0.4428], ["Si", 0.8333, 0.4988, 0.4412], ["Si", 0.0021, 0.8356, 0.4412], ["Si", 0.0005, 0.3336, 0.4429], ["C", 0.1667, 0.5, 0.4311], ["C", 0.3333, 0.8333, 0.4311], ["C", 0.1667, 1.0, 0.4311], ["C", 0.3333, 0.3333, 0.4311], ["C", 0.5, 0.6667, 0.4311], ["C", 0.5, 0.1667, 0.4311], ["C", 0.6667, 0.5, 0.4311], ["C", 0.8333, 0.8333, 0.4311], ["C", 0.6667, 1.0, 0.4311], ["C", 0.8333, 0.3333, 0.4311], ["C", 0.0, 0.6667, 0.4311], ["C", 0.0, 0.1667, 0.4311], ["Si", 0.1667, 0.5, 0.3974], ["Si", 0.3333, 0.8333, 0.3974], ["Si", 0.1667, 1.0, 0.3974], ["Si", 0.3333, 0.3333, 0.3974], ["Si", 0.5, 0.6667, 0.3974], ["Si", 0.5, 0.1667, 0.3974], ["Si", 0.6667, 0.5, 0.3974], ["Si", 0.8333, 0.8333, 0.3974], ["Si", 0.6667, 1.0, 0.3974], ["Si", 0.8333, 0.3333, 0.3974], ["Si", 0.0, 0.6667, 0.3974], ["Si", 0.0, 0.1667, 0.3974], ["C", 0.1667, 0.6667, 0.3862], ["C", 0.3333, 0.0, 0.3862], ["C", 0.1667, 0.1667, 0.3862], ["C", 0.3333, 0.5, 0.3862], ["C", 0.5, 0.8333, 0.3862], ["C", 0.5, 0.3333, 0.3862], ["C", 0.6667, 0.6667, 0.3862], ["C", 0.8333, 0.0, 0.3862], ["C", 0.6667, 0.1667, 0.3862], ["C", 0.8333, 0.5, 0.3862], ["C", 0.0, 0.8333, 0.3862], ["C", 0.0, 0.3333, 0.3862], ["Si", 0.1667, 0.6667, 0.3527], ["Si", 0.3333, 0.0, 0.3527], ["Si", 0.1667, 0.1667, 0.3527], ["Si", 0.3333, 0.5, 0.3527], ["Si", 0.5, 0.8333, 0.3527], ["Si", 0.5, 0.3333, 0.3527], ["Si", 0.6667, 0.6667, 0.3527], ["Si", 0.8333, 0.0, 0.3527], ["Si", 0.6667, 0.1667, 0.3527], ["Si", 0.8333, 0.5, 0.3527], ["Si", 0.0, 0.8333, 0.3527], ["Si", 0.0, 0.3333, 0.3527], ["C", 1.0, 0.5, 0.3416], ["C", 0.1667, 0.8333, 0.3416], ["C", 0.0, 0.0, 0.3416], ["C", 0.1667, 0.3333, 0.3416], ["C", 0.3333, 0.6667, 0.3416], ["C", 0.3333, 0.1667, 0.3416], ["C", 0.5, 0.5, 0.3416], ["C", 0.6667, 0.8333, 0.3416], ["C", 0.5, 1.0, 0.3416], ["C", 0.6667, 0.3333, 0.3416], ["C", 0.8333, 0.6667, 0.3416], ["C", 0.8333, 0.1667, 0.3416], ["Si", 1.0, 0.5, 0.308], ["Si", 0.1667, 0.8333, 0.308], ["Si", 0.0, 0.0, 0.308], ["Si", 0.1667, 0.3333, 0.308], ["Si", 0.3333, 0.6667, 0.308], ["Si", 0.3333, 0.1667, 0.308], ["Si", 0.5, 0.5, 0.308], ["Si", 0.6667, 0.8333, 0.308], ["Si", 0.5, 1.0, 0.308], ["Si", 0.6667, 0.3333, 0.308], ["Si", 0.8333, 0.6667, 0.308], ["Si", 0.8333, 0.1667, 0.308], ["C", 0.1667, 0.6667, 0.2968], ["C", 0.3333, 0.0, 0.2968], ["C", 0.1667, 0.1667, 0.2968], ["C", 0.3333, 0.5, 0.2968], ["C", 0.5, 0.8333, 0.2968], ["C", 0.5, 0.3333, 0.2968], ["C", 0.6667, 0.6667, 0.2968], ["C", 0.8333, 0.0, 0.2968], ["C", 0.6667, 0.1667, 0.2968], ["C", 0.8333, 0.5, 0.2968], ["C", 0.0, 0.8333, 0.2968], ["C", 0.0, 0.3333, 0.2968], ["H", 0.1667, 0.6667, 0.2777], ["H", 0.3333, 0.0, 0.2777], ["H", 0.1667, 0.1667, 0.2777], ["H", 0.3333, 0.5, 0.2777], ["H", 0.5, 0.8333, 0.2777], ["H", 0.5, 0.3333, 0.2777], ["H", 0.6667, 0.6667, 0.2777], ["H", 0.8333, 0.0, 0.2777], ["H", 0.6667, 0.1667, 0.2777], ["H", 0.8333, 0.5, 0.2777], ["H", 0.0, 0.8333, 0.2777], ["H", 0.0, 0.3333, 0.2777], ["Si", 0.0051, 0.5046, 0.9994], ["Si", 0.1717, 0.8384, 0.9985], ["Si", 0.996, 0.0005, 0.9984], ["Si", 0.1634, 0.3321, 0.0075], ["Si", 0.3338, 0.67, 0.0073], ["Si", 0.3357, 0.167, 0.9989], ["Si", 0.4945, 0.4957, 0.9982], ["Si", 0.6656, 0.8252, 0.9985], ["Si", 0.5055, 0.9986, 0.9991], ["Si", 0.6669, 0.3321, 0.9979], ["Si", 0.8324, 0.6641, 0.9978], ["Si", 0.8341, 0.1678, 0.9994], ["C", 0.1677, 0.6706, 0.0119], ["C", 0.3373, 0.0014, 0.0107], ["C", 0.1666, 0.1662, 0.0111], ["C", 0.3318, 0.5006, 0.0119], ["C", 0.5028, 0.8319, 0.0118], ["C", 0.5001, 0.3334, 0.0105], ["C", 0.664, 0.6604, 0.0106], ["C", 0.8305, 0.9982, 0.0107], ["C", 0.6681, 0.1674, 0.0109], ["C", 0.8354, 0.4993, 0.0102], ["C", 0.001, 0.8347, 0.0098], ["C", 0.9993, 0.3354, 0.012], ["Si", 0.1658, 0.6681, 0.0455], ["Si", 0.3345, 0.0009, 0.0441], ["Si", 0.1663, 0.1651, 0.0452], ["Si", 0.3343, 0.5003, 0.0462], ["Si", 0.5016, 0.8344, 0.0454], ["Si", 0.5014, 0.3336, 0.044], ["Si", 0.6671, 0.6653, 0.0439], ["Si", 0.8323, 0.9987, 0.0441], ["Si", 0.6664, 0.167, 0.0441], ["Si", 0.8329, 0.4998, 0.0439], ["Si", 0.9995, 0.8335, 0.0437], ["Si", 0.9983, 0.3332, 0.0456], ["C", 0.1667, 0.5, 0.0558], ["C", 0.3333, 0.8333, 0.0558], ["C", 0.1667, 1.0, 0.0558], ["C", 0.3333, 0.3333, 0.0558], ["C", 0.5, 0.6667, 0.0558], ["C", 0.5, 0.1667, 0.0558], ["C", 0.6667, 0.5, 0.0558], ["C", 0.8333, 0.8333, 0.0558], ["C", 0.6667, 1.0, 0.0558], ["C", 0.8333, 0.3333, 0.0558], ["C", 0.0, 0.6667, 0.0558], ["C", 0.0, 0.1667, 0.0558], ["Si", 0.1667, 0.5, 0.0895], ["Si", 0.3333, 0.8333, 0.0895], ["Si", 0.1667, 1.0, 0.0895], ["Si", 0.3333, 0.3333, 0.0895], ["Si", 0.5, 0.6667, 0.0895], ["Si", 0.5, 0.1667, 0.0895], ["Si", 0.6667, 0.5, 0.0895], ["Si", 0.8333, 0.8333, 0.0895], ["Si", 0.6667, 1.0, 0.0895], ["Si", 0.8333, 0.3333, 0.0895], ["Si", 0.0, 0.6667, 0.0895], ["Si", 0.0, 0.1667, 0.0895], ["C", 0.1667, 0.6667, 0.1007], ["C", 0.3333, 0.0, 0.1007], ["C", 0.1667, 0.1667, 0.1007], ["C", 0.3333, 0.5, 0.1007], ["C", 0.5, 0.8333, 0.1007], ["C", 0.5, 0.3333, 0.1007], ["C", 0.6667, 0.6667, 0.1007], ["C", 0.8333, 0.0, 0.1007], ["C", 0.6667, 0.1667, 0.1007], ["C", 0.8333, 0.5, 0.1007], ["C", 0.0, 0.8333, 0.1007], ["C", 0.0, 0.3333, 0.1007], ["Si", 0.1667, 0.6667, 0.1342], ["Si", 0.3333, 0.0, 0.1342], ["Si", 0.1667, 0.1667, 0.1342], ["Si", 0.3333, 0.5, 0.1342], ["Si", 0.5, 0.8333, 0.1342], ["Si", 0.5, 0.3333, 0.1342], ["Si", 0.6667, 0.6667, 0.1342], ["Si", 0.8333, 0.0, 0.1342], ["Si", 0.6667, 0.1667, 0.1342], ["Si", 0.8333, 0.5, 0.1342], ["Si", 0.0, 0.8333, 0.1342], ["Si", 0.0, 0.3333, 0.1342], ["C", 1.0, 0.5, 0.1453], ["C", 0.1667, 0.8333, 0.1453], ["C", 0.0, 0.0, 0.1453], ["C", 0.1667, 0.3333, 0.1453], ["C", 0.3333, 0.6667, 0.1453], ["C", 0.3333, 0.1667, 0.1453], ["C", 0.5, 0.5, 0.1453], ["C", 0.6667, 0.8333, 0.1453], ["C", 0.5, 1.0, 0.1453], ["C", 0.6667, 0.3333, 0.1453], ["C", 0.8333, 0.6667, 0.1453], ["C", 0.8333, 0.1667, 0.1453], ["Si", 1.0, 0.5, 0.1789], ["Si", 0.1667, 0.8333, 0.1789], ["Si", 0.0, 0.0, 0.1789], ["Si", 0.1667, 0.3333, 0.1789], ["Si", 0.3333, 0.6667, 0.1789], ["Si", 0.3333, 0.1667, 0.1789], ["Si", 0.5, 0.5, 0.1789], ["Si", 0.6667, 0.8333, 0.1789], ["Si", 0.5, 1.0, 0.1789], ["Si", 0.6667, 0.3333, 0.1789], ["Si", 0.8333, 0.6667, 0.1789], ["Si", 0.8333, 0.1667, 0.1789], ["C", 0.1667, 0.6667, 0.1902], ["C", 0.3333, 0.0, 0.1902], ["C", 0.1667, 0.1667, 0.1902], ["C", 0.3333, 0.5, 0.1902], ["C", 0.5, 0.8333, 0.1902], ["C", 0.5, 0.3333, 0.1902], ["C", 0.6667, 0.6667, 0.1902], ["C", 0.8333, 0.0, 0.1902], ["C", 0.6667, 0.1667, 0.1902], ["C", 0.8333, 0.5, 0.1902], ["C", 0.0, 0.8333, 0.1902], ["C", 0.0, 0.3333, 0.1902], ["H", 0.1667, 0.6667, 0.2092], ["H", 0.3333, 0.0, 0.2092], ["H", 0.1667, 0.1667, 0.2092], ["H", 0.3333, 0.5, 0.2092], ["H", 0.5, 0.8333, 0.2092], ["H", 0.5, 0.3333, 0.2092], ["H", 0.6667, 0.6667, 0.2092], ["H", 0.8333, 0.0, 0.2092], ["H", 0.6667, 0.1667, 0.2092], ["H", 0.8333, 0.5, 0.2092], ["H", 0.0, 0.8333, 0.2092], ["H", 0.0, 0.3333, 0.2092], ["O", 0.9018, 0.653, 0.6969], ["Sr", 0.2169, 0.6677, 0.942], ["O", 0.8142, 0.5108, 0.9139], ["O", 0.684, 0.356, 0.5155], ["O", 0.0226, 0.2918, 0.6754], ["Sr", 0.6757, 0.1875, 0.7594], ["O", 0.4958, 0.2996, 0.5732], ["O", 0.1835, 0.8327, 0.9702], ["O", 0.6764, 0.8337, 0.5174], ["Sr", 0.4339, 0.4259, 0.6762], ["O", 0.0548, 0.0772, 0.9175], ["O", 0.1684, 0.4915, 0.5677], ["Sr", 0.5864, 0.1802, 0.5431], ["O", 0.3163, 0.6546, 0.5174], ["Ca", 0.7501, 0.7692, 0.6875], ["O", 0.4392, 0.241, 0.9136], ["O", 0.2919, 0.9437, 0.6395], ["Ca", 0.7005, 0.0582, 0.5958], ["Sr", 0.0119, 0.8454, 0.9433], ["O", 0.5981, 0.1677, 0.6183], ["Sr", 0.7546, 0.414, 0.5917], ["O", 0.8925, 0.1109, 0.6218], ["Sr", 0.1394, 0.848, 0.6748], ["O", 0.1554, 0.3222, 0.5178], ["Ca", 0.9922, 0.3552, 0.539], ["O", 0.5412, 0.2962, 0.7447], ["O", 0.2072, 0.1587, 0.7452], ["Sr", 0.9813, 0.2494, 0.898], ["O", 0.8779, 0.9491, 0.7152], ["Sr", 0.0863, 0.1177, 0.6504], ["O", 0.8721, 0.1062, 0.7688], ["O", 0.5696, 0.9653, 0.7327], ["Sr", 0.1899, 0.9969, 0.5428], ["O", 0.666, 0.9632, 0.6661], ["Sr", 0.3721, 0.7336, 0.7157], ["O", 0.4501, 0.4788, 0.9707], ["O", 0.5707, 0.6049, 0.7173], ["Sr", 0.8869, 0.3715, 0.8281], ["O", 0.9574, 0.4771, 0.6297], ["O", 0.2126, 0.869, 0.9177], ["O", 0.143, 0.817, 0.5154], ["Sr", 0.3528, 0.0807, 0.5978], ["O", 0.8246, 0.1709, 0.517], ["Ca", 0.9907, 0.8069, 0.728], ["O", 0.8589, 0.401, 0.787], ["Sr", 0.7505, 0.0916, 0.7023], ["O", 0.2447, 0.6651, 0.6763], ["Sr", 0.4267, 0.8213, 0.6482], ["Sr", 0.4296, 0.0748, 0.9441], ["Sr", 0.6276, 0.4904, 0.9426], ["O", 0.9308, 0.8574, 0.657], ["O", 0.1055, 0.42, 0.9279], ["O", 0.0009, 0.0193, 0.97], ["Sr", 0.047, 0.0436, 0.7757], ["Sr", 0.8549, 0.0157, 0.5432], ["O", 0.6866, 0.865, 0.5778], ["Ca", 0.1475, 0.4864, 0.6485], ["Sr", 0.9609, 0.5993, 0.8778], ["O", 0.2092, 0.4692, 0.7302], ["Sr", 0.8095, 0.5752, 0.6499], ["O", 0.0027, 0.9825, 0.5165], ["O", 0.8923, 0.5854, 0.836], ["O", 0.6645, 0.33, 0.9692], ["O", 0.0753, 0.0627, 0.5744], ["O", 0.8293, 0.6598, 0.9693], ["Sr", 0.0418, 0.501, 0.7017], ["Sr", 0.8772, 0.8002, 0.5833], ["Sr", 0.7193, 0.8639, 0.748], ["Sr", 0.4928, 0.7981, 0.5453], ["O", 0.5986, 0.6296, 0.6564], ["O", 0.0362, 0.5165, 0.9716], ["O", 0.8253, 0.2248, 0.5696], ["Sr", 0.0572, 0.2602, 0.5911], ["Sr", 0.4026, 0.4175, 0.7449], ["Ca", 0.1554, 0.6754, 0.5422], ["O", 0.492, 0.9828, 0.5177], ["Ca", 0.2321, 0.0639, 0.8997], ["O", 0.2022, 0.825, 0.7204], ["Ca", 0.8714, 0.3668, 0.9446], ["O", 0.5195, 0.9809, 0.9714], ["O", 0.3226, 0.6119, 0.6224], ["Sr", 0.1872, 0.2608, 0.9485], ["O", 0.9863, 0.5171, 0.5158], ["Sr", 0.0949, 0.1859, 0.7103], ["O", 0.2565, 0.1342, 0.6871], ["O", 0.74, 0.6171, 0.6112], ["Ca", 0.448, 0.1727, 0.6498], ["Sr", 0.3605, 0.0817, 0.7233], ["O", 0.353, 0.1828, 0.5175], ["O", 0.3212, 0.1638, 0.9707], ["Sr", 0.7962, 0.2253, 0.6471], ["Sr", 0.7462, 0.8474, 0.6333], ["O", 0.8592, 0.194, 0.9714], ["Sr", 0.773, 0.0021, 0.9448], ["O", 0.6258, 0.3387, 0.6738], ["O", 0.8461, 0.3212, 0.7268], ["Sr", 0.0112, 0.363, 0.7586], ["O", 0.3087, 0.8769, 0.5704], ["O", 0.7532, 0.1711, 0.9189], ["O", 0.8938, 0.3577, 0.8701], ["O", 0.5417, 0.5224, 0.5169], ["Sr", 0.8363, 0.6024, 0.7941], ["Sr", 0.17, 0.6569, 0.5972], ["Sr", 0.7017, 0.4382, 0.7131], ["Sr", 0.4769, 0.5105, 0.6136], ["O", 0.3323, 0.2935, 0.6366], ["O", 0.9014, 0.7952, 0.7662], ["Sr", 0.6674, 0.2855, 0.8938], ["Ca", 0.8092, 0.5792, 0.528], ["O", 0.655, 0.8106, 0.9705], ["Sr", 0.3597, 0.3739, 0.5429], ["O", 0.9236, 0.6281, 0.5626]]}, "structure_after_r2scan": {"lattice_angstrom": [[9.228, 5.328, 0.0], [-9.228, 5.328, 0.0], [0.0, 0.0, 56.282]], "sites_fractional": [["Si", 0.0036, 0.5021, 0.4868], ["Si", 0.1624, 0.8282, 0.4868], ["Si", 0.0033, 0.0012, 0.4874], ["Si", 0.1663, 0.3301, 0.4883], ["Si", 0.3307, 0.6626, 0.4874], ["Si", 0.3373, 0.1687, 0.4882], ["Si", 0.5018, 0.503, 0.4884], ["Si", 0.6723, 0.8374, 0.4874], ["Si", 0.4954, 0.9916, 0.4889], ["Si", 0.665, 0.3358, 0.4873], ["Si", 0.8337, 0.6702, 0.4776], ["Si", 0.8312, 0.1684, 0.4882], ["C", 0.1671, 0.6663, 0.4752], ["C", 0.3316, 0.9976, 0.4769], ["C", 0.1694, 0.1665, 0.4762], ["C", 0.3333, 0.4978, 0.4764], ["C", 0.5009, 0.8304, 0.4764], ["C", 0.501, 0.3363, 0.4761], ["C", 0.6658, 0.6681, 0.4752], ["C", 0.8366, 0.0038, 0.4762], ["C", 0.6629, 0.1656, 0.477], ["C", 0.8348, 0.5014, 0.4754], ["C", 0.0015, 0.8356, 0.4745], ["C", 0.9998, 0.3337, 0.4764], ["Si", 0.1675, 0.6665, 0.4422], ["Si", 0.3335, 0.9995, 0.443], ["Si", 0.1673, 0.1672, 0.4428], ["Si", 0.3329, 0.4987, 0.4429], ["Si", 0.5002, 0.8333, 0.4429], ["Si", 0.499, 0.3331, 0.4427], ["Si", 0.6648, 0.6667, 0.4413], ["Si", 0.8341, 0.0017, 0.4427], ["Si", 0.6649, 0.1655, 0.4431], ["Si", 0.8335, 0.499, 0.4413], ["Si", 0.0015, 0.8351, 0.441], ["Si", 0.0006, 0.3333, 0.4428], ["C", 0.1667, 0.5, 0.4311], ["C", 0.3333, 0.8333, 0.4311], ["C", 0.1667, 1.0, 0.4311], ["C", 0.3333, 0.3333, 0.4311], ["C", 0.5, 0.6667, 0.4311], ["C", 0.5, 0.1667, 0.4311], ["C", 0.6667, 0.5, 0.4311], ["C", 0.8333, 0.8333, 0.4311], ["C", 0.6667, 1.0, 0.4311], ["C", 0.8333, 0.3333, 0.4311], ["C", 0.0, 0.6667, 0.4311], ["C", 0.0, 0.1667, 0.4311], ["Si", 0.1667, 0.5, 0.3974], ["Si", 0.3333, 0.8333, 0.3974], ["Si", 0.1667, 1.0, 0.3974], ["Si", 0.3333, 0.3333, 0.3974], ["Si", 0.5, 0.6667, 0.3974], ["Si", 0.5, 0.1667, 0.3974], ["Si", 0.6667, 0.5, 0.3974], ["Si", 0.8333, 0.8333, 0.3974], ["Si", 0.6667, 1.0, 0.3974], ["Si", 0.8333, 0.3333, 0.3974], ["Si", 0.0, 0.6667, 0.3974], ["Si", 0.0, 0.1667, 0.3974], ["C", 0.1667, 0.6667, 0.3862], ["C", 0.3333, 0.0, 0.3862], ["C", 0.1667, 0.1667, 0.3862], ["C", 0.3333, 0.5, 0.3862], ["C", 0.5, 0.8333, 0.3862], ["C", 0.5, 0.3333, 0.3862], ["C", 0.6667, 0.6667, 0.3862], ["C", 0.8333, 0.0, 0.3862], ["C", 0.6667, 0.1667, 0.3862], ["C", 0.8333, 0.5, 0.3862], ["C", 0.0, 0.8333, 0.3862], ["C", 0.0, 0.3333, 0.3862], ["Si", 0.1667, 0.6667, 0.3527], ["Si", 0.3333, 0.0, 0.3527], ["Si", 0.1667, 0.1667, 0.3527], ["Si", 0.3333, 0.5, 0.3527], ["Si", 0.5, 0.8333, 0.3527], ["Si", 0.5, 0.3333, 0.3527], ["Si", 0.6667, 0.6667, 0.3527], ["Si", 0.8333, 0.0, 0.3527], ["Si", 0.6667, 0.1667, 0.3527], ["Si", 0.8333, 0.5, 0.3527], ["Si", 0.0, 0.8333, 0.3527], ["Si", 0.0, 0.3333, 0.3527], ["C", 1.0, 0.5, 0.3416], ["C", 0.1667, 0.8333, 0.3416], ["C", 0.0, 0.0, 0.3416], ["C", 0.1667, 0.3333, 0.3416], ["C", 0.3333, 0.6667, 0.3416], ["C", 0.3333, 0.1667, 0.3416], ["C", 0.5, 0.5, 0.3416], ["C", 0.6667, 0.8333, 0.3416], ["C", 0.5, 1.0, 0.3416], ["C", 0.6667, 0.3333, 0.3416], ["C", 0.8333, 0.6667, 0.3416], ["C", 0.8333, 0.1667, 0.3416], ["Si", 1.0, 0.5, 0.308], ["Si", 0.1667, 0.8333, 0.308], ["Si", 0.0, 0.0, 0.308], ["Si", 0.1667, 0.3333, 0.308], ["Si", 0.3333, 0.6667, 0.308], ["Si", 0.3333, 0.1667, 0.308], ["Si", 0.5, 0.5, 0.308], ["Si", 0.6667, 0.8333, 0.308], ["Si", 0.5, 1.0, 0.308], ["Si", 0.6667, 0.3333, 0.308], ["Si", 0.8333, 0.6667, 0.308], ["Si", 0.8333, 0.1667, 0.308], ["C", 0.1667, 0.6667, 0.2968], ["C", 0.3333, 0.0, 0.2968], ["C", 0.1667, 0.1667, 0.2968], ["C", 0.3333, 0.5, 0.2968], ["C", 0.5, 0.8333, 0.2968], ["C", 0.5, 0.3333, 0.2968], ["C", 0.6667, 0.6667, 0.2968], ["C", 0.8333, 0.0, 0.2968], ["C", 0.6667, 0.1667, 0.2968], ["C", 0.8333, 0.5, 0.2968], ["C", 0.0, 0.8333, 0.2968], ["C", 0.0, 0.3333, 0.2968], ["H", 0.1667, 0.6667, 0.2777], ["H", 0.3333, 0.0, 0.2777], ["H", 0.1667, 0.1667, 0.2777], ["H", 0.3333, 0.5, 0.2777], ["H", 0.5, 0.8333, 0.2777], ["H", 0.5, 0.3333, 0.2777], ["H", 0.6667, 0.6667, 0.2777], ["H", 0.8333, 0.0, 0.2777], ["H", 0.6667, 0.1667, 0.2777], ["H", 0.8333, 0.5, 0.2777], ["H", 0.0, 0.8333, 0.2777], ["H", 0.0, 0.3333, 0.2777], ["Si", 0.0031, 0.5027, 0.9993], ["Si", 0.171, 0.8367, 0.9982], ["Si", 0.9937, 0.9998, 0.9987], ["Si", 0.1628, 0.3318, 0.0078], ["Si", 0.3324, 0.6687, 0.0071], ["Si", 0.3335, 0.1653, 0.9982], ["Si", 0.4909, 0.4933, 0.9986], ["Si", 0.6624, 0.821, 0.9982], ["Si", 0.504, 0.997, 0.9986], ["Si", 0.6655, 0.333, 0.9982], ["Si", 0.8334, 0.6647, 0.9986], ["Si", 0.8334, 0.1682, 0.9994], ["C", 0.166, 0.669, 0.0116], ["C", 0.3363, 0.0004, 0.0101], ["C", 0.1654, 0.1653, 0.0108], ["C", 0.3309, 0.5001, 0.0123], ["C", 0.5018, 0.8311, 0.0114], ["C", 0.4978, 0.3315, 0.0103], ["C", 0.6629, 0.6587, 0.0105], ["C", 0.8275, 0.9966, 0.0103], ["C", 0.6666, 0.1671, 0.0104], ["C", 0.8343, 0.4986, 0.0103], ["C", 0.0012, 0.835, 0.0098], ["C", 0.9983, 0.3345, 0.0119], ["Si", 0.1658, 0.6678, 0.0454], ["Si", 0.3346, 0.0009, 0.0438], ["Si", 0.1662, 0.1652, 0.0452], ["Si", 0.3341, 0.5004, 0.0464], ["Si", 0.5012, 0.8341, 0.0452], ["Si", 0.5009, 0.333, 0.0439], ["Si", 0.6667, 0.6647, 0.044], ["Si", 0.8313, 0.9981, 0.0439], ["Si", 0.666, 0.1667, 0.044], ["Si", 0.8328, 0.4995, 0.0439], ["Si", 0.9999, 0.8337, 0.0437], ["Si", 0.9983, 0.3331, 0.0456], ["C", 0.1667, 0.5, 0.0558], ["C", 0.3333, 0.8333, 0.0558], ["C", 0.1667, 1.0, 0.0558], ["C", 0.3333, 0.3333, 0.0558], ["C", 0.5, 0.6667, 0.0558], ["C", 0.5, 0.1667, 0.0558], ["C", 0.6667, 0.5, 0.0558], ["C", 0.8333, 0.8333, 0.0558], ["C", 0.6667, 1.0, 0.0558], ["C", 0.8333, 0.3333, 0.0558], ["C", 0.0, 0.6667, 0.0558], ["C", 0.0, 0.1667, 0.0558], ["Si", 0.1667, 0.5, 0.0895], ["Si", 0.3333, 0.8333, 0.0895], ["Si", 0.1667, 1.0, 0.0895], ["Si", 0.3333, 0.3333, 0.0895], ["Si", 0.5, 0.6667, 0.0895], ["Si", 0.5, 0.1667, 0.0895], ["Si", 0.6667, 0.5, 0.0895], ["Si", 0.8333, 0.8333, 0.0895], ["Si", 0.6667, 1.0, 0.0895], ["Si", 0.8333, 0.3333, 0.0895], ["Si", 0.0, 0.6667, 0.0895], ["Si", 0.0, 0.1667, 0.0895], ["C", 0.1667, 0.6667, 0.1007], ["C", 0.3333, 0.0, 0.1007], ["C", 0.1667, 0.1667, 0.1007], ["C", 0.3333, 0.5, 0.1007], ["C", 0.5, 0.8333, 0.1007], ["C", 0.5, 0.3333, 0.1007], ["C", 0.6667, 0.6667, 0.1007], ["C", 0.8333, 0.0, 0.1007], ["C", 0.6667, 0.1667, 0.1007], ["C", 0.8333, 0.5, 0.1007], ["C", 0.0, 0.8333, 0.1007], ["C", 0.0, 0.3333, 0.1007], ["Si", 0.1667, 0.6667, 0.1342], ["Si", 0.3333, 0.0, 0.1342], ["Si", 0.1667, 0.1667, 0.1342], ["Si", 0.3333, 0.5, 0.1342], ["Si", 0.5, 0.8333, 0.1342], ["Si", 0.5, 0.3333, 0.1342], ["Si", 0.6667, 0.6667, 0.1342], ["Si", 0.8333, 0.0, 0.1342], ["Si", 0.6667, 0.1667, 0.1342], ["Si", 0.8333, 0.5, 0.1342], ["Si", 0.0, 0.8333, 0.1342], ["Si", 0.0, 0.3333, 0.1342], ["C", 1.0, 0.5, 0.1453], ["C", 0.1667, 0.8333, 0.1453], ["C", 0.0, 0.0, 0.1453], ["C", 0.1667, 0.3333, 0.1453], ["C", 0.3333, 0.6667, 0.1453], ["C", 0.3333, 0.1667, 0.1453], ["C", 0.5, 0.5, 0.1453], ["C", 0.6667, 0.8333, 0.1453], ["C", 0.5, 1.0, 0.1453], ["C", 0.6667, 0.3333, 0.1453], ["C", 0.8333, 0.6667, 0.1453], ["C", 0.8333, 0.1667, 0.1453], ["Si", 1.0, 0.5, 0.1789], ["Si", 0.1667, 0.8333, 0.1789], ["Si", 0.0, 0.0, 0.1789], ["Si", 0.1667, 0.3333, 0.1789], ["Si", 0.3333, 0.6667, 0.1789], ["Si", 0.3333, 0.1667, 0.1789], ["Si", 0.5, 0.5, 0.1789], ["Si", 0.6667, 0.8333, 0.1789], ["Si", 0.5, 1.0, 0.1789], ["Si", 0.6667, 0.3333, 0.1789], ["Si", 0.8333, 0.6667, 0.1789], ["Si", 0.8333, 0.1667, 0.1789], ["C", 0.1667, 0.6667, 0.1902], ["C", 0.3333, 0.0, 0.1902], ["C", 0.1667, 0.1667, 0.1902], ["C", 0.3333, 0.5, 0.1902], ["C", 0.5, 0.8333, 0.1902], ["C", 0.5, 0.3333, 0.1902], ["C", 0.6667, 0.6667, 0.1902], ["C", 0.8333, 0.0, 0.1902], ["C", 0.6667, 0.1667, 0.1902], ["C", 0.8333, 0.5, 0.1902], ["C", 0.0, 0.8333, 0.1902], ["C", 0.0, 0.3333, 0.1902], ["H", 0.1667, 0.6667, 0.2092], ["H", 0.3333, 0.0, 0.2092], ["H", 0.1667, 0.1667, 0.2092], ["H", 0.3333, 0.5, 0.2092], ["H", 0.5, 0.8333, 0.2092], ["H", 0.5, 0.3333, 0.2092], ["H", 0.6667, 0.6667, 0.2092], ["H", 0.8333, 0.0, 0.2092], ["H", 0.6667, 0.1667, 0.2092], ["H", 0.8333, 0.5, 0.2092], ["H", 0.0, 0.8333, 0.2092], ["H", 0.0, 0.3333, 0.2092], ["O", 0.8841, 0.6186, 0.6966], ["Sr", 0.2009, 0.6596, 0.9412], ["O", 0.7799, 0.4857, 0.9151], ["O", 0.683, 0.3651, 0.5157], ["O", 0.0084, 0.2739, 0.6747], ["Sr", 0.6732, 0.1897, 0.7599], ["O", 0.4997, 0.2719, 0.5745], ["O", 0.1816, 0.8282, 0.9697], ["O", 0.6885, 0.8351, 0.5158], ["Sr", 0.3764, 0.4793, 0.6812], ["O", 0.0424, 0.0663, 0.9172], ["O", 0.1944, 0.468, 0.5681], ["Sr", 0.6034, 0.1747, 0.5414], ["O", 0.3137, 0.6527, 0.516], ["Ca", 0.7316, 0.761, 0.6874], ["O", 0.4123, 0.1735, 0.9065], ["O", 0.2793, 0.9917, 0.6472], ["Ca", 0.7025, 0.0255, 0.5933], ["Sr", 0.0121, 0.8483, 0.945], ["O", 0.5784, 0.0859, 0.6184], ["Sr", 0.7603, 0.4051, 0.5899], ["O", 0.8805, 0.0663, 0.6214], ["Sr", 0.1165, 0.8166, 0.6761], ["O", 0.16, 0.3203, 0.5171], ["Ca", 0.005, 0.3511, 0.5393], ["O", 0.5397, 0.3043, 0.7456], ["O", 0.1927, 0.1748, 0.7494], ["Sr", 0.9629, 0.2331, 0.8987], ["O", 0.8841, 0.9292, 0.715], ["Sr", 0.0658, 0.0934, 0.6507], ["O", 0.8541, 0.0949, 0.7673], ["O", 0.5495, 0.9728, 0.7324], ["Sr", 0.1979, 0.9941, 0.5426], ["O", 0.6458, 0.9089, 0.6686], ["Sr", 0.3535, 0.7385, 0.7163], ["O", 0.4424, 0.4744, 0.9711], ["O", 0.5461, 0.6292, 0.717], ["Sr", 0.9328, 0.4077, 0.83], ["O", 0.9577, 0.4529, 0.6264], ["O", 0.1307, 0.7915, 0.9111], ["O", 0.1282, 0.8059, 0.5151], ["Sr", 0.3634, 0.0615, 0.5995], ["O", 0.8266, 0.1728, 0.5171], ["Ca", 0.9602, 0.7724, 0.7285], ["O", 0.8759, 0.4047, 0.788], ["Sr", 0.7124, 0.0953, 0.699], ["O", 0.2366, 0.6496, 0.6756], ["Sr", 0.4254, 0.8621, 0.647], ["Sr", 0.4772, 0.1247, 0.9449], ["Sr", 0.64, 0.5235, 0.9458], ["O", 0.9129, 0.8268, 0.6567], ["O", 0.0908, 0.4123, 0.9268], ["O", 0.9945, 0.0183, 0.9702], ["Sr", 0.0202, 0.0267, 0.7765], ["Sr", 0.8629, 0.0114, 0.542], ["O", 0.6944, 0.8387, 0.5744], ["Ca", 0.1536, 0.472, 0.6456], ["Sr", 0.9569, 0.5984, 0.8841], ["O", 0.1983, 0.4655, 0.7274], ["Sr", 0.8052, 0.5574, 0.6497], ["O", 0.0119, 0.9848, 0.5157], ["O", 0.9189, 0.6089, 0.8357], ["O", 0.6617, 0.3353, 0.9691], ["O", 0.0679, 0.0477, 0.5728], ["O", 0.8361, 0.6641, 0.97], ["Sr", 0.0188, 0.4732, 0.6993], ["Sr", 0.887, 0.7906, 0.5847], ["Sr", 0.7066, 0.8636, 0.745], ["Sr", 0.5047, 0.7541, 0.5425], ["O", 0.5899, 0.5648, 0.6601], ["O", 0.0296, 0.5119, 0.9712], ["O", 0.8356, 0.214, 0.5701], ["Sr", 0.0587, 0.237, 0.5923], ["Sr", 0.3955, 0.4207, 0.743], ["Ca", 0.171, 0.6814, 0.5406], ["O", 0.4869, 0.9724, 0.5177], ["Ca", 0.1967, 0.0159, 0.8986], ["O", 0.1857, 0.836, 0.7185], ["Ca", 0.862, 0.3649, 0.9447], ["O", 0.5195, 0.9806, 0.9705], ["O", 0.3468, 0.6425, 0.6238], ["Sr", 0.1659, 0.2489, 0.9494], ["O", 0.9932, 0.5095, 0.5158], ["Sr", 0.0785, 0.1797, 0.7118], ["O", 0.3084, 0.2198, 0.6939], ["O", 0.7289, 0.5962, 0.6116], ["Ca", 0.425, 0.2132, 0.6599], ["Sr", 0.3426, 0.086, 0.7279], ["O", 0.3541, 0.1789, 0.517], ["O", 0.3177, 0.1612, 0.9698], ["Sr", 0.7892, 0.204, 0.6444], ["Sr", 0.7191, 0.8128, 0.6346], ["O", 0.8586, 0.1959, 0.9712], ["Sr", 0.7585, 0.9983, 0.9466], ["O", 0.6475, 0.2572, 0.6751], ["O", 0.8363, 0.3097, 0.727], ["Sr", 0.0073, 0.3511, 0.758], ["O", 0.2852, 0.8554, 0.5716], ["O", 0.7339, 0.1619, 0.9198], ["O", 0.8882, 0.3499, 0.8701], ["O", 0.5206, 0.5265, 0.5171], ["Sr", 0.8404, 0.6007, 0.7951], ["Sr", 0.1708, 0.6307, 0.5945], ["Sr", 0.6715, 0.4062, 0.7091], ["Sr", 0.4647, 0.5006, 0.6149], ["O", 0.2806, 0.3172, 0.6387], ["O", 0.8778, 0.7808, 0.7662], ["Sr", 0.653, 0.2702, 0.8918], ["Ca", 0.8382, 0.5856, 0.5276], ["O", 0.6481, 0.7962, 0.9701], ["Sr", 0.3561, 0.3592, 0.5434], ["O", 0.9297, 0.6083, 0.5637]]}, "definitions": "The barrier for holes is the channel's valence edge less the insulator's, and that for electrons is the insulator's conduction edge less the channel's. By our own rule, the glass's valence edge passes over one filled level for every 20 anions, which in oxides usually puts it 0.2 to 0.7 eV under the highest, and with nitrogen can put it further. Its conduction edge passes over up to as many empty levels that are spread over fewer than ten atoms.", "run_times": ["r²SCAN and HSE06 on the channel's crystal (8 atoms): 8 s on 16 vCPUs (Intel Xeon).", "melt, quench and vibrations of the glass with PET-MAD, 6 runs (100 atoms): 1,116 to 1,822 s each on 4 vCPUs (AMD EPYC).", "r²SCAN relaxation of the glass in the DFT code, 6 runs (100 atoms): 267 to 800 s each on 16 vCPUs (Intel Xeon).", "levels of the glass in the DFT code, once with HSE06 and twice with dielectric-dependent PBE0, 6 runs (100 atoms): 283 to 463 s each on 16 vCPUs (AMD EPYC, Intel Xeon).", "melt and quench of the insulator on the channel with PET-MAD, 10 runs (280 atoms): 740 to 1,769 s each on 16 vCPUs (AMD EPYC, Intel Xeon).", "r²SCAN relaxation of the stack in the DFT code, 10 runs (376 atoms): 290 to 1,517 s each on 16 vCPUs (AMD EPYC, Intel Xeon)."]}